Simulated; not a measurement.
{"formula": "SrZrN2", "space_group": "R-3m", "property": "infrared spectrum", "method": {"name": "r²SCAN, from the harmonic vibrations at Γ and the Born charges", "program": "dft", "known_error": "In our tests of r²SCAN on 200 measured infrared and Raman lines of 41 crystals, half of the frequencies were within 1.6% and nine in ten within 7%, soft ones worst, but no intensity was compared with a measurement."}, "notes": ["By symmetry, the optical modes are A1g + Eg, seen in Raman spectra alone; and 2A2u + 2Eu, seen in infrared spectra alone.", "Only a few kinds of bond are examined in naming a mode's motion, so it may also stretch others.", "The lines are at their harmonic, transverse frequencies. Stability away from Γ wasn't calculated. Intensities are areas, averaged over directions and for a mole of the formula as it's written. A relative one has the largest as 100, and is null where symmetry forbids the line. Brackets give the direction of the field that is absorbed. Only the main shares of the kinetic energy are given."], "structure": {"cell": {"a": 3.373, "c": 17.751}, "sites": [["Sr", "3a", 0, 0, 0], ["Zr", "3b", 0, 0, 0.5], ["N", "6c", 0, 0, 0.2335]], "relaxed_in": "r²SCAN", "starting_structure": "a calculated one from the Materials Project"}, "values": {"infrared_active_lines": 4, "strongest_line_cm-1": 164, "its_intensity_km_per_mol": 3913, "total_intensity_km_per_mol": 8893, "highest_polar_longitudinal_frequency_cm-1": 570, "lines": [{"frequency_cm-1": 83, "symmetry": "Eu (⊥ c)", "relative_intensity": 70, "raman_active": false, "kinetic_energy": "Zr 54%, Sr 23%, N 23%"}, {"frequency_cm-1": 164, "symmetry": "Eu (⊥ c)", "relative_intensity": 100, "raman_active": false, "kinetic_energy": "N 64%, Sr 35%"}, {"frequency_cm-1": 201, "symmetry": "A2u (∥ c)", "relative_intensity": 33, "raman_active": false, "kinetic_energy": "N 47%, Sr 45%"}, {"frequency_cm-1": 363, "symmetry": "A2u (∥ c)", "relative_intensity": 24, "raman_active": false, "kinetic_energy": "Zr 48%, N 40%"}, {"frequency_cm-1": 415, "symmetry": "Eg", "relative_intensity": null, "raman_active": true, "kinetic_energy": "N 100%", "motion": "stretches Zr–N"}, {"frequency_cm-1": 598, "symmetry": "A1g", "relative_intensity": null, "raman_active": true, "kinetic_energy": "N 100%"}]}, "ground_state": {"method": "r²SCAN", "program": "dft", "energy_above_hull_meV_per_atom": 0, "magnetic_order": "none"}, "notes_on_the_results": {"notes": ["The Born charges, as means over directions and each element's atoms, are 2.99 for Sr, 5.48 for Zr and −4.24 for N. A line's dipole needn't follow from the mean Born charges, since their principal values run from 2.47 to 4.05 for Sr and from 3.42 to 6.51 for Zr.", "The remaining notes are on the crystal's structure and ground state.", "At its size, the gap in r²SCAN is typically 20 to 40% too narrow, by our tests, and can be under half the real one."]}, "run_times": {"this_property": ["r²SCAN DFPT Γ-point phonons, permittivity and Born charges with their ground state (4 atoms, 400 k-points, 1,350-point k-mesh for the density and further k-points of its own for the field's response): 42 s on 4 vCPUs (AMD EPYC).", "r²SCAN DFPT Γ-point phonons with their ground state (4 atoms, 1,728 k-points): 13 s on 16 vCPUs (AMD EPYC).", "Together these used 6.3 vCPU-minutes."]}}